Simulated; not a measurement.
{"formula": "KThCu2P2", "space_group": "P-3m1", "property": "orbital make-up of the electronic states", "method": {"name": "r²SCAN, with Löwdin's projections of the states", "program": "our DFT code", "known_error": "In our tests on 61 crystals, our DFT code and VASP agreed within 0.05 eV on a centre and 1 point on a share nine times in ten, but another choice of orbitals often changes a share by 10 to 60% of itself, and typically moves a centre by 0.1 eV, or by 0.3 for an early metal's d and 0.7 for a metal's p."}, "notes": ["Our DFT code projects the states on free atoms' orbitals, made orthogonal by Löwdin's method, and our own script averages over energy, so counts and shares are approximate.", "A shell's centre is the mean energy of the middle 80% of its filled states, over all its element's atoms, and its marks are the means around their 10% and 90% points. Its count includes its share of the bonds, so a formally empty shell has one too.", "Energies are from the Fermi level, and states are counted down to −12 eV, or −17 for K 3p, Th 6d and P 3p. A shell may have gaps between its marks, so its centre is a mean and needn't be a level. Weight in a distant band can pull a mark far out, and the centre too.", "Densities of states are of both spins, and are converged to about 5%, except beside narrow peaks and in dips. Those at the Fermi level are averaged over about 0.1 eV, so beside a steep edge they take in its tail.", "The empty d shell of K isn't projected on, though those of Ca, Sr and Ba are. So the other atoms' figures take in part of that weight, and can read up to about a fifth higher than they would beside one of those three.", "The rest of the states lies in shells that aren't named, such as most elements' outer s, or in no orbital, as between the atoms. Most metals' empty p shells aren't projected on, so their neighbours' counts and shares take in part of that weight.", "The d shell of Th is wide enough to take in part of the neighbours' states, so its weight in the filled states and at the Fermi level can be too high.", "The f shell of Th is empty in the free atom, so its count is mixed in from other states, and its weight in the filled states and at the Fermi level depends much on the projection.", "These states are calculated without spin–orbit coupling, which would split Th 5f and Th 6d."], "structure": {"cell": {"a": 4.025, "c": 8.988}, "sites": [["K", "1a", 0, 0, 0], ["Th", "1b", 0, 0, 0.5], ["Cu", "2d", "1/3", "2/3", 0.2836], ["P", "2d", "1/3", "2/3", 0.7184]], "relaxed_in": "r²SCAN", "starting_structure": "a calculated one from the Alexandria database"}, "values": {"filled_shells": {"K 3p": {"electrons_per_atom": 6.0, "centre_eV": -15.05, "lower_mark_eV": -15.2, "upper_mark_eV": -15.0}, "Th 6d": {"electrons_per_atom": 2.9, "centre_eV": null, "lower_mark_eV": null, "upper_mark_eV": -0.4}, "Th 5f": {"electrons_per_atom": 0.6, "centre_eV": -2.48, "lower_mark_eV": -5.9, "upper_mark_eV": -0.4}, "Cu 3d": {"electrons_per_atom": 9.7, "centre_eV": -3.66, "lower_mark_eV": -4.7, "upper_mark_eV": -2.3}, "P 3p": {"electrons_per_atom": 4.1, "centre_eV": -3.39, "lower_mark_eV": -5.6, "upper_mark_eV": -1.4}}, "states_at_the_fermi_level_per_eV_per_atom": 0.36, "mean_states_per_eV_per_atom_in_ranges_from_the_fermi_level": {"−1.5 to 0 eV": 0.26, "−0.3 to 0 eV": 0.3, "0 to 0.3 eV": 0.3, "0 to 1.5 eV": 0.33}, "shares_at_the_fermi_level_percent": {"Th 6d": 46, "P 3p": 16, "Th 5f": 12, "Cu 3d": 7, "the rest": 18}, "states_at_the_fermi_level_per_eV_per_atom_of_its_element": {"Th 6d": 0.98, "Th 5f": 0.26, "Cu 3d": 0.08, "P 3p": 0.18}}, "ground_state": {"method": "r²SCAN", "program": "our DFT code", "energy_above_hull_meV_per_atom": 5, "magnetic_order": "none"}, "notes_on_the_results": {"notes": ["Part of Th 6d lies far down, among the s bands, which pull its lower mark down to −8.9 eV, and can pull its centre too, which comes out at −3.32 eV, so neither is given as a value.", "Within 1.5 eV of the Fermi level the density of states, per eV and atom and averaged over about 0.1 eV, is highest (0.87) at +1.15 eV. It stays above half of that from +0.98 to +1.33 eV. Within 1.5 eV of the Fermi level it is lowest (0.052) at the upper end of that range."]}, "run_times": {"this_property": ["Our DFT code, r²SCAN single point with density of states (6 atoms, 400 k-points, 2,888-point k-mesh for the density of states): 12 s on 16 vCPUs (Intel Xeon)."]}}